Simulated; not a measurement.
{"formula": "Ca3Pt2Sb3", "space_group": "Cmcm", "property": "orbital make-up of the electronic states", "method": {"name": "r²SCAN, with Löwdin's projections of the states", "program": "our DFT code", "known_error": "In our tests on 61 crystals, our DFT code and VASP agreed within 0.05 eV on a centre and 1 point on a share nine times in ten, but another choice of orbitals often changes a share by 10 to 60% of itself, and typically moves a centre by 0.1 eV, or by 0.3 for an early metal's d and 0.7 for a metal's p."}, "notes": ["Our DFT code projects the states on free atoms' orbitals, made orthogonal by Löwdin's method, and our own script averages over energy, so counts and shares are approximate.", "A shell's centre is the mean energy of the middle 80% of its filled states, over all its element's atoms, and its marks are the means around their 10% and 90% points. Its count includes its share of the bonds, so a formally empty shell has one too.", "Energies are from the Fermi level, and states are counted down to −12 eV, or −17 for Sb 5s and Sb 5p. A shell may have gaps between its marks, so its centre is a mean and needn't be a level. Weight in a distant band can pull a mark far out, and the centre too.", "Densities of states are of both spins, and are converged to about 5%, except beside narrow peaks and in dips. Those at the Fermi level are averaged over about 0.1 eV, so beside a steep edge they take in its tail.", "The rest of the states lies in shells that aren't named, such as most elements' outer s, or in no orbital, as between the atoms. Most metals' empty p shells aren't projected on, so their neighbours' counts and shares take in part of that weight.", "The empty d shell of Ca is projected on for the shares, and not for the counts.", "The d shell of Ca is wide enough to take in part of the neighbours' states, so its weight at the Fermi level can be too high.", "These states are calculated without spin–orbit coupling, which would split Pt 5d and Sb 5p."], "values": {"filled_shells": {"Pt 5d": {"electrons_per_atom": 9.3, "centre_eV": -3.44, "lower_mark_eV": -4.9, "upper_mark_eV": -1.7}, "Sb 5s": {"electrons_per_atom": 1.7, "centre_eV": -9.91, "lower_mark_eV": -11.4, "upper_mark_eV": -4.9}, "Sb 5p": {"electrons_per_atom": 4.1, "centre_eV": -3.3, "lower_mark_eV": -5.7, "upper_mark_eV": -0.8}}, "states_at_the_fermi_level_per_eV_per_atom": 0.26, "mean_states_per_eV_per_atom_in_ranges_from_the_fermi_level": {"−1.5 to 0 eV": 0.42, "−0.3 to 0 eV": 0.32, "0 to 0.3 eV": 0.23, "0 to 1.5 eV": 0.35}, "shares_at_the_fermi_level_percent": {"Sb 5p": 43, "Ca 3d": 23, "Pt 5d": 22, "Sb 5s": 3, "the rest": 8}, "states_at_the_fermi_level_per_eV_per_atom_of_its_element": {"Ca 3d": 0.16, "Pt 5d": 0.23, "Sb 5s": 0.024, "Sb 5p": 0.29}}, "structure": {"cell": {"a": 4.615, "b": 11.014, "c": 15.298}, "sites": [["Ca", "4c", 0, 0.1343, 0.25], ["Ca", "8f", 0, 0.4126, 0.1111], ["Pt", "8f", 0, 0.3035, 0.6027], ["Sb", "4c", 0, 0.8362, 0.25], ["Sb", "8f", 0, 0.1269, 0.0338]], "relaxed_in": "r²SCAN", "starting_structure": "a calculated one from the Alexandria database"}, "ground_state": {"method": "r²SCAN", "program": "our DFT code", "energy_above_hull_meV_per_atom": 25, "magnetic_order": "none"}, "notes_on_the_results": {"notes": ["Within 1.5 eV of the Fermi level the density of states, per eV and atom and averaged over about 0.1 eV, is highest (0.84) at +1.45 eV. Within 1.5 eV of the Fermi level it is lowest (0.12) at +0.45 eV."]}, "run_times": {"this_property": ["Our DFT code, r²SCAN single point with density of states, 2 runs (16 atoms, 192 k-points, 1,280-point k-mesh for the density of states): 70 to 73 s each on 16 vCPUs (AMD EPYC).", "Of these, the runs added for the analysis of the shells (methods run: r²SCAN) used 19 vCPU-minutes.", "Of these, the runs added for the analysis of the Fermi level (methods run: r²SCAN) used 19 vCPU-minutes.", "A calculation may also rest on runs that weren't added for it."]}}